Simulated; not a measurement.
{"material": "amorphous Zn₄₀Ta₃₁Ti₂₉ oxide", "family": "optical oxide films and glasses", "design": {"base": "Ta", "second": "Zn", "second_percent": 40, "third": "Ti", "third_percent": 29, "fourth": null, "fourth_percent": 0}, "nominal_atomic_percent": {"O": 63.7, "Ta": 11.25, "Ti": 10.53, "Zn": 14.52}, "method": "One cell of this glass, which learned potentials quenched from the melt and DFT then relaxed. One cell's values scatter about the glass's. Springs kept the hot anions from pairing. So fast a quench leaves more disorder than a real glass has, and the composition may really crystallise or unmix. VASP then calculated the cells in r²SCAN+rVV10 at one k-point, without spin. A cell counts as relaxed if no force is over 0.15 eV/Å. A learned potential proposes how the ions follow a strain or a field, and directions in which it slides are pinned. That can leave one cell's modulus a fifth too high. The moduli are Voigt's averages, an upper bound. Neighbours are counted within 1.32 times the cation's usual distance to its three nearest anions, and their means are over the cations. The mean bond length averages each kind of bond's median. The formation energy is from the elements' crystals and molecules, whose runs had their own cutoff and k-meshes, with no correction. The electrons' responses are plain r²SCAN's. The spectrum is of independent electrons on a finer mesh, with the empty bands raised by HSE06's shift. Tauc's line is fitted where α is 30,000 to 200,000 per cm, and no gap is given where it ends well below the cells' lowest transitions. The index is at 633 nm, from ε∞ in a finite field, with that spectrum's dispersion.", "check_against_measurements": {"summary": "Against measurements on dense films and bulk glasses of oxides and oxynitrides, this method's mean error, and its root-mean-square error in a change, were: density 1% low and 5% (45 cases); Young's modulus 18% low and 21% (29 cases); index 1% high and 3% (34 cases); dielectric constant κ 3% low and 37% (76 cases); Tauc gap 13% low and 23% (31 cases, and 1 with no value). Over amorphous materials of all sorts, they were 1% high and 2% for 50 bond lengths, and 1% high and 13% for 53 coordination numbers. No formation energy or thermal conductivity was compared.", "properties": {"density": {"bar": "met", "least_change_taken_as_resolved": "12%"}, "Young's modulus": {"bar": "missed, with an error in a change of 21% (23% among films), against a bar of 11% and 64% for predicting no change", "least_change_taken_as_resolved": "26%"}, "refractive index": {"bar": "missed, with an error in a change of 4.1% among films, against a bar of 3.5% and 19% for predicting no change", "least_change_taken_as_resolved": "7%"}, "dielectric constant κ": {"bar": "missed, with an error in a change of 37% (45% among films), against a bar of 15% and 90% for predicting no change", "least_change_taken_as_resolved": "57%"}, "Tauc gap": {"bar": "missed, with an error in a change of 23%, against a bar of 9% and 39% for predicting no change", "least_change_taken_as_resolved": "26%"}, "mean bond length": {"bar": "missed, with an error in a change of 2.7% among films, against a bar of 2% and 22% for predicting no change", "least_change_taken_as_resolved": "4%"}, "mean coordination number": {"bar": "missed, with an error in a change of 13% (15% among films), against a bar of 10% and 69% for predicting no change", "least_change_taken_as_resolved": "17%"}}}, "atoms_in_the_cell": {"O": 65, "Ta": 12, "Ti": 10, "Zn": 15}, "density_g_per_cm3": 6.084, "youngs_modulus_gpa": 81.172, "mean_coordination": 5.162, "mean_bond_length_angstrom": 1.97, "formation_energy_ev_per_atom": -2.664, "bulk_modulus_gpa": 68.131, "shear_modulus_gpa": 31.186, "failures": [], "structure_from_the_learned_potential": {"cubic_cell_side_angstrom": 10.889, "positions_angstrom": {"O": [[7.527, 9.63, 2.388], [5.387, 0.995, 4.71], [7.749, 8.49, 0.268], [5.53, 3.421, 3.216], [2.767, 10.2, 0.03], [0.375, 3.623, 2.3], [2.278, 5.103, 5.141], [3.607, 8.428, 8.472], [1.734, 4.507, 7.378], [10.026, 0.652, 4.461], [5.179, 8.88, 3.999], [8.002, 5.541, 5.907], [7.482, 10.055, 5.069], [0.889, 2.1, 7.315], [0.691, 8.435, 0.112], [7.508, 7.545, 3.83], [5.38, 5.964, 4.934], [4.964, 4.918, 0.328], [2.59, 0.047, 5.787], [8.535, 3.308, 3.791], [7.305, 1.183, 3.072], [4.148, 6.785, 2.567], [10.86, 9.687, 2.817], [6.571, 6.411, 1.874], [5.276, 0.061, 1.95], [6.166, 7.691, 6.846], [3.152, 7.331, 10.774], [0.663, 2.878, 10.534], [7.467, 9.097, 8.611], [0.63, 9.408, 5.64], [1.318, 9.651, 8.387], [3.309, 2.574, 5.737], [7.498, 5.979, 8.339], [6.336, 3.76, 9.12], [6.067, 3.837, 6.323], [9.7, 1.461, 1.984], [10.66, 3.664, 5.202], [4.907, 10.177, 6.929], [3.079, 7.724, 5.632], [7.53, 0.954, 8.281], [1.236, 1.847, 4.27], [10.132, 5.017, 8.817], [2.681, 4.327, 10.035], [8.517, 6.01, 10.638], [8.644, 3.125, 10.787], [7.811, 0.228, 0.021], [1.673, 7.393, 3.066], [4.906, 1.738, 7.649], [9.672, 10.299, 7.426], [4.266, 5.681, 7.593], [2.463, 10.241, 3.188], [10.132, 0.419, 9.719], [3.226, 2.165, 1.334], [5.439, 10.077, 9.827], [1.168, 7.133, 7.479], [5.923, 2.374, 0.633], [5.801, 7.292, 9.802], [8.508, 3.416, 7.84], [9.708, 7.822, 8.904], [5.338, 8.536, 1.24], [7.661, 1.974, 5.888], [0.722, 5.818, 0.632], [2.962, 4.518, 2.022], [9.675, 7.189, 2.119], [9.505, 7.74, 6.256]], "Ta": [[4.677, 3.34, 1.526], [6.605, 2.551, 7.636], [5.424, 8.93, 8.185], [8.277, 4.413, 9.497], [1.073, 10.734, 4.422], [6.276, 10.061, 0.617], [1.619, 4.198, 0.706], [4.792, 6.863, 0.551], [0.396, 8.07, 1.933], [1.574, 3.216, 5.935], [10.346, 2.593, 3.484], [2.647, 6.214, 6.71]], "Ti": [[7.904, 7.651, 1.998], [8.5, 10.668, 9.139], [10.647, 8.597, 7.338], [5.707, 7.037, 3.578], [4.197, 0.982, 6.108], [6.827, 2.482, 4.182], [2.278, 8.897, 9.958], [7.801, 7.436, 9.564], [6.293, 5.711, 6.527], [6.23, 10.392, 3.783]], "Zn": [[10.169, 1.75, 0.149], [4.425, 4.645, 9.253], [3.235, 8.529, 3.799], [2.701, 5.732, 3.42], [8.745, 0.329, 5.988], [9.354, 6.101, 7.307], [7.735, 8.212, 5.67], [3.308, 0.279, 1.606], [8.828, 3.774, 5.878], [0.455, 0.494, 8.228], [2.638, 9.275, 6.858], [9.084, 10.679, 2.857], [7.684, 1.921, 1.142], [0.795, 3.713, 8.828], [10.604, 6.553, 10.087]]}}, "structure_relaxed_by_dft": {"cubic_cell_side_angstrom": 10.843, "positions_angstrom": {"O": [[7.464, 9.598, 2.381], [5.397, 1.017, 4.721], [7.687, 8.483, 0.268], [5.524, 3.375, 3.123], [2.795, 10.121, 10.836], [0.394, 3.668, 2.318], [2.261, 5.111, 5.178], [3.572, 8.272, 8.39], [1.825, 4.502, 7.413], [10.003, 0.66, 4.441], [5.153, 8.851, 3.995], [7.957, 5.521, 5.901], [7.461, 10.016, 5.046], [0.924, 2.144, 7.322], [0.662, 8.415, 0.081], [7.484, 7.489, 3.837], [5.335, 5.9, 4.905], [5.053, 4.888, 0.357], [2.543, 0.103, 5.762], [8.498, 3.327, 3.786], [7.284, 1.209, 3.041], [4.122, 6.794, 2.56], [10.79, 9.602, 2.789], [6.518, 6.428, 1.866], [5.21, 0.056, 1.997], [6.135, 7.651, 6.79], [3.104, 7.263, 10.723], [0.608, 2.911, 10.495], [7.425, 9.029, 8.533], [0.632, 9.364, 5.617], [1.343, 9.624, 8.32], [3.339, 2.608, 5.66], [7.463, 5.942, 8.318], [6.335, 3.724, 9.068], [6.064, 3.772, 6.236], [9.739, 1.456, 1.996], [10.63, 3.673, 5.214], [4.807, 10.123, 6.892], [3.062, 7.675, 5.591], [7.5, 0.903, 8.24], [1.243, 1.877, 4.256], [10.093, 5.025, 8.771], [2.777, 4.235, 10.078], [8.508, 6.015, 10.596], [8.539, 3.137, 10.813], [7.799, 0.224, 0.032], [1.644, 7.331, 3.067], [4.878, 1.739, 7.632], [9.647, 10.259, 7.4], [4.338, 5.618, 7.565], [2.441, 10.188, 3.156], [10.107, 0.417, 9.671], [3.095, 2.163, 1.343], [5.41, 10.048, 9.748], [1.155, 7.104, 7.507], [5.757, 2.213, 0.533], [5.758, 7.264, 9.749], [8.51, 3.364, 7.844], [9.652, 7.835, 8.868], [5.268, 8.531, 1.182], [7.677, 1.961, 5.867], [0.749, 5.84, 0.643], [2.984, 4.523, 2.02], [9.613, 7.099, 2.11], [9.502, 7.703, 6.213]], "Ta": [[4.611, 3.29, 1.469], [6.601, 2.507, 7.585], [5.377, 8.874, 8.141], [8.249, 4.407, 9.471], [1.061, 10.696, 4.394], [6.216, 10.063, 0.613], [1.609, 4.18, 0.719], [4.752, 6.818, 0.566], [0.381, 7.976, 1.904], [1.606, 3.255, 5.906], [10.309, 2.606, 3.478], [2.672, 6.226, 6.767]], "Ti": [[7.869, 7.637, 1.993], [8.487, 10.584, 9.106], [10.618, 8.575, 7.318], [5.688, 7.023, 3.592], [4.168, 1.012, 6.085], [6.806, 2.512, 4.175], [2.255, 8.824, 9.895], [7.737, 7.409, 9.529], [6.229, 5.666, 6.501], [6.193, 10.364, 3.776]], "Zn": [[10.08, 1.748, 0.146], [4.459, 4.568, 9.219], [3.214, 8.475, 3.746], [2.692, 5.702, 3.441], [8.728, 0.321, 5.965], [9.337, 6.082, 7.256], [7.725, 8.182, 5.659], [3.26, 0.276, 1.582], [8.81, 3.77, 5.884], [0.49, 0.516, 8.189], [2.641, 9.251, 6.783], [9.046, 10.637, 2.817], [7.552, 1.937, 1.138], [0.74, 3.667, 8.756], [10.567, 6.56, 10.038]]}}, "run_times": ["melt and quench on the learned potential PET-MAD-S 1.6 (with VASP's single points, to correct its pressure), 6 runs (96 to 102 atoms): 6,078 to 10,229 s each on 4 vCPUs (AMD EPYC).", "r²SCAN+rVV10 relaxation in VASP, 6 runs (96 to 102 atoms): 1,129 to 1,823 s each on 16 vCPUs (AMD EPYC, Intel Xeon).", "r²SCAN response to a field in VASP, 4 runs (96 to 102 atoms): 1,426 to 2,111 s each on 16 vCPUs (AMD EPYC, Intel Xeon).", "r²SCAN+rVV10 force constants in VASP, 4 runs (96 to 102 atoms): 1,466 to 2,398 s each on 16 vCPUs (AMD EPYC).", "r²SCAN+rVV10 elastic constants in VASP, 6 runs (96 to 102 atoms): 2,146 to 3,879 s each on 16 vCPUs (AMD EPYC).", "HSE06 levels in VASP, 4 runs (96 to 102 atoms): 188 to 407 s each on 16 vCPUs (AMD EPYC, Intel Xeon).", "r²SCAN optical spectrum in VASP, 4 runs (96 to 102 atoms): 536 to 1,005 s each on 16 vCPUs (AMD EPYC)."]}